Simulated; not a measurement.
{"formula": "Mn3Fe2Sn(PO4)6", "space_group": "P1", "property": "refractive index and optical absorption", "method": {"name": "r²SCAN+U by independent particles, moved to HSE06's gap, without excitons, local fields, phonons or spin–orbit coupling", "program": "dft", "known_error": "We have no test on magnets, and in our tests on 54 other crystals with direct gaps over 1.2 eV, it missed the refractive index measured below the gap by 3% on average."}, "notes": ["In a magnet one shift for all transitions is crude, and those within an ion's own shell, which colour many such crystals, are missing.", "The onsets share the error of HSE06's gap. In our tests on 44 magnetic insulators of 3d metals, HSE06 missed the measured gap, mostly an edge of absorption, by 0.7 eV on average, and was usually too wide.", "Coordinates of k are in the reciprocal axes of the conventional cell.", "The remaining notes are on the crystal's structure and ground state.", "In our tests on oxides, the gap in r²SCAN with a U missed measured ones by 0.5 eV on average, and was about as often too wide as too narrow.", "r²SCAN+U can choose the wrong magnetic order, or give one to a crystal that really has none.", "With a U, an order of the d orbitals can distort a crystal far more than it really does."], "caution": "The crystal's structure or ground state is in some doubt; see the notes after the results.", "structure": {"cell": {"a": 8.415, "b": 8.421, "c": 8.567, "alpha": 118.83, "beta": 91.11, "gamma": 119.28}, "sites": [["Mn", "1a", 0, 0, 0], ["Mn", "1a", 0.2066, 0.5685, 0.7865], ["Mn", "1a", 0.4878, 0.9919, 0.5016], ["Fe", "1a", 0.3553, 0.2852, 0.6463], ["Fe", "1a", 0.8517, 0.2703, 0.1368], ["Sn", "1a", 0.708, 0.5683, 0.2863], ["P", "1a", 0.1024, 0.779, 0.5989], ["P", "1a", 0.3007, 0.4837, 0.0912], ["P", "1a", 0.3891, 0.065, 0.1806], ["P", "1a", 0.5964, 0.7832, 0.6908], ["P", "1a", 0.8154, 0.5042, 0.8973], ["P", "1a", 0.8917, 0.0899, 0.4058], ["O", "1a", 0.0303, 0.8888, 0.742], ["O", "1a", 0.0938, 0.2675, 0.5678], ["O", "1a", 0.1045, 0.2952, 0.0673], ["O", "1a", 0.1674, 0.6575, 0.639], ["O", "1a", 0.2423, 0.1096, 0.1489], ["O", "1a", 0.2662, 0.959, 0.5805], ["O", "1a", 0.2836, 0.4568, 0.897], ["O", "1a", 0.3394, 0.6947, 0.2505], ["O", "1a", 0.346, 0.845, 0.0178], ["O", "1a", 0.4041, 0.0932, 0.3733], ["O", "1a", 0.4316, 0.6047, 0.7117], ["O", "1a", 0.4618, 0.451, 0.1122], ["O", "1a", 0.54, 0.9124, 0.6589], ["O", "1a", 0.5915, 0.2435, 0.1983], ["O", "1a", 0.6173, 0.3444, 0.743], ["O", "1a", 0.6423, 0.6481, 0.526], ["O", "1a", 0.7324, 0.1038, 0.474], ["O", "1a", 0.7629, 0.9519, 0.8809], ["O", "1a", 0.8007, 0.4548, 0.0533], ["O", "1a", 0.8674, 0.8738, 0.3465], ["O", "1a", 0.8712, 0.7364, 0.9847], ["O", "1a", 0.9038, 0.1278, 0.2485], ["O", "1a", 0.9424, 0.5938, 0.3997], ["O", "1a", 0.9697, 0.4713, 0.8256]], "relaxed_in": "r²SCAN+U (U = 1.7 eV on Mn and 2.5 eV on Fe)", "starting_structure": "a calculated one from the Alexandria database"}, "values": {"refractive_index_at_long_wavelengths": 1.89, "electronic_permittivity": 3.57, "refractive_index_at_589_nm": 2.09, "refractive_index_at_589_nm_by_polarisation": {"at 62° from c": 2.02, "at 38° from c": 2.08, "at 26° from a": 2.16}, "birefringence_at_long_wavelengths": 0.069, "birefringence_at_589_nm": 0.141, "abbe_number": null, "onset_of_direct_absorption_at_1_per_μm_eV": 1.95, "onset_above_band_gap_eV": 0.74, "onset_of_direct_absorption_at_10_per_μm_eV": 3.53, "direct_absorption_at_589_nm_per_μm": 2.6, "efficiency_of_an_ideal_solar_cell_0.5_μm_thick_by_direct_absorption_percent": 16.1}, "ground_state": {"method": "r²SCAN+U", "program": "dft", "energy_above_hull_meV_per_atom": 70, "magnetic_order": "ferrimagnetic", "kind_of_order_is_decided_in_this_method": false}, "notes_on_the_results": {"notes": ["Every transition is moved up by 0.58 eV, which makes the least direct gap 1.21 eV, as in HSE06. That is also its band gap.", "The transition across r²SCAN+U's least direct gap, at the zone-boundary point k = (0, 0.5, 0), is forbidden or nearly so: its Kane energy 2|p|²/m is under 0.01 eV. No transition at that point up to 3.0 eV higher has a mean Kane energy of 1 eV.", "Direct absorption that is under 1 per μm, but can still matter in a thick piece, begins at the least direct gap of 1.21 eV.", "Some polarisation reaches 1 per μm at 1.87 eV, and at 2.08 eV all of them do, a spread of 0.21 eV. The first polarisation lies at 45° from a and the last at 4° from b, 75° apart.", "Up to 8 eV, the mean ε₂, smoothed by 0.1 eV, has peaks of 1.7 at 4.1 eV and 1.9 at 6.0 eV.", "Light of 589 nm lies above the direct gap, so the index there is the real part of a complex one, which we haven't tested and which can change fast with the wavelength. The mean index doesn't rise from 656 nm to 486, where it is 2.04 and 2.00, so it has no Abbe number.", "Sunlight (AM1.5G) offers 39.6 mA/cm² above the band gap of 1.21 eV, of which a film 500 nm thick on a mirror, with no reflection at its front, absorbs 19.5. With only the radiative loss of a perfect absorber with that gap, a film's efficiency would be 16.1%.", "The remaining notes are on the crystal's structure and ground state.", "The crystal's relaxation began in space group R3 with 36 atoms in the primitive cell, and didn't keep that symmetry.", "The magnetic order is undecided, since the lowest states are too close to rank with confidence."]}, "run_times": {"this_property": ["HSE06 single point with band energies (36 atoms, 3×3×3 k-mesh, bands at 7 k-points, spin-polarised): 2.9 min on 32 vCPUs (AMD EPYC).", "r²SCAN+U single point with independent-particle optics (36 atoms, 120 k-points, 60-point k-mesh for the optics, 259 bands, k·p interpolation between the k-points, spin-polarised): 4.8 min on 16 vCPUs (AMD EPYC).", "r²SCAN+U single point with independent-particle optics (36 atoms, 120 k-points, 1 k-point for the optics, 70 empty bands, spin-polarised): 9.8 min on 16 vCPUs (AMD EPYC).", "Together these used 5.4 vCPU-hours."]}}